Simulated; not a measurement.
{"formula": "Sr2LaNpO6", "space_group": "P2_1/c", "property": "orbital make-up of the electronic states", "method": {"name": "r²SCAN+U (U = 1 eV on Np), with Löwdin's projections of the states", "program": "dft", "known_error": "We haven't tested it with a U on an f shell, and without a U another choice of orbitals often changes a share by 10 to 60% of itself, and typically moves a centre by 0.1 eV, or by 0.3 for an early metal's d and 0.7 for a metal's p."}, "notes": ["The DFT code projects the states on free atoms' orbitals, made orthogonal by Löwdin's method, and our own script averages over energy, so counts and shares are approximate.", "A shell's centre is the mean energy of the middle 80% of its filled states, over all its element's atoms, and its marks are the means around their 10% and 90% points. Its count includes its share of the bonds, so a formally empty shell has one too.", "What a shell has below the lowest energy that is counted, as in the 2s bands of N, O and F, is left out, so its count can be short.", "Energies are from the valence-band top, and states are counted down to −12 eV. A shell may have gaps between its marks, so its centre is a mean and needn't be a level. Weight in a distant band can pull a mark far out, and the centre too.", "The U lowers the filled states of the shell that it acts on and raises the empty ones, so these figures depend on its size.", "In reality the 5f states of Np are much changed by spin–orbit coupling and by correlation, which are left out, so their figures are only a rough guide.", "The shares of the highest filled and the lowest empty state are means over any states that are degenerate with them. Those within 0.3 eV can differ, since a flatter band nearby can outweigh that state.", "The rest of the states lies in shells that aren't named, such as most elements' outer s, or in no orbital, as between the atoms. Most metals' empty p shells aren't projected on, so their neighbours' counts and shares take in part of that weight.", "The empty d shell of Sr is projected on for the shares, and not for the counts.", "The d shells of Sr, La and Np are wide enough to take in part of the neighbours' states, so their weight in the filled states can be too high.", "The f shell of La is empty in the free atom, so its count is mixed in from other states, and its weight in the filled states depends much on the projection.", "The remaining notes are on the crystal's structure and ground state.", "The ground state's moments on neptunium are the spins alone, without the orbital moments that spin–orbit coupling brings. The real moments on neptunium, and their order, may be quite different, or they may vanish.", "With spin–orbit coupling a gap in r²SCAN+U is usually too narrow, so it needn't be nearer the real one than the gap without.", "r²SCAN+U can choose the wrong magnetic order, or give one to a crystal that really has none."], "caution": "The crystal's structure or ground state is in some doubt; see the notes after the results.", "structure": {"cell": {"a": 6.041, "b": 6.223, "c": 10.527, "beta": 124.78}, "sites": [["Sr", "4e", 0.2586, 0.0486, 0.7466], ["La", "2a", 0, 0, 0], ["Np", "2d", 0.5, 0, 0.5], ["O", "4e", 0.15, 0.0548, 0.2653], ["O", "4e", 0.2632, 0.6811, 0.0518], ["O", "4e", 0.3846, 0.2151, 0.0684]], "relaxed_in": "r²SCAN+U (U = 1 eV on Np)", "starting_structure": "a calculated one from the Alexandria database"}, "values": {"filled_shells": {"La 5d": {"electrons_per_atom": 1.2, "centre_eV": -3.41, "lower_mark_eV": -4.3, "upper_mark_eV": -2.1}, "La 4f": {"electrons_per_atom": 0.3, "centre_eV": -2.44, "lower_mark_eV": -3.7, "upper_mark_eV": -1.6}, "Np 6d": {"electrons_per_atom": 1.6, "centre_eV": -3.85, "lower_mark_eV": -4.4, "upper_mark_eV": -3.1}, "Np 5f": {"electrons_per_atom": 3.6, "centre_eV": -1.64, "lower_mark_eV": -3.2, "upper_mark_eV": -0.1}, "O 2p": {"electrons_per_atom": 4.9, "centre_eV": -2.83, "lower_mark_eV": -4.1, "upper_mark_eV": -1.8}}, "shares_within_0.3_eV_of_the_valence_band_top_percent": {"Np 5f": 76, "O 2p": 19, "Sr 4d": 2, "La 5d": 1, "the rest": 1}, "shares_within_0.3_eV_of_the_conduction_band_bottom_percent": {"Np 5f": 79, "O 2p": 13, "La 5d": 2, "Sr 4d": 2, "La 4f": 1, "the rest": 3}, "shares_of_the_highest_filled_state_percent": {"Np 5f": 73, "O 2p": 24, "Sr 4d": 1, "La 4f": 1, "the rest": 1}, "shares_of_the_lowest_empty_state_percent": {"Np 5f": 76, "O 2p": 13, "La 5d": 6, "Sr 4d": 2, "La 4f": 1, "the rest": 3}}, "ground_state": {"method": "r²SCAN+U", "program": "dft", "energy_above_hull_meV_per_atom": 28, "magnetic_order": "antiferromagnetic", "kind_of_order_is_decided_in_this_method": false}, "notes_on_the_results": {"notes": ["The remaining notes are on the crystal's structure and ground state.", "The magnetic order is undecided, since the lowest states are too close to rank with confidence.", "The gap depends on the order: in r²SCAN+U and on the same k-points, another state, with a net moment of 2.0 μB per formula unit, has a gap that is 0.16 eV narrower.", "The electrons with a U may settle in several states, and this is the lowest that a search found in this cell.", "The ground state's band edges weren't searched for again with spin–orbit coupling, so its gap with that may be too wide."]}, "run_times": {"this_property": ["r²SCAN+U single point with density of states, 2 runs (40 atoms, 36 k-points, 324-point k-mesh for the density of states, spin-polarised): 1.9 to 7.0 min each on 16 vCPUs.", "Of these, the runs added for the analysis of the shells (methods run: r²SCAN+U) used 31 vCPU-minutes.", "Of these, the runs added for the analysis of the band edges (methods run: r²SCAN+U) used 1.9 vCPU-hours.", "A calculation may also rest on runs that weren't added for it."]}}